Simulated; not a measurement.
{"formula": "Zr3C2N", "space_group": "I4/mmm", "property": "optical response and colour of a metal", "method": {"name": "r²SCAN", "program": "dft", "known_error": "In our tests on 21 metals, its reflectance near 633 nm missed the measured one by 4 percentage points in the median, but by 19 to 28 in copper, TiN and AuAl₂, and in an earlier test by 38 in VN."}, "notes": ["The spectrum is that of independent particles, without local fields or spin–orbit coupling. The free electrons' damping isn't calculated, but taken as 0.1 eV. The transitions between bands are smeared by 0.1 eV, and their lifetimes, which would smooth peaks and dips, are left out.", "A reflectance is a flat surface's at normal incidence, and the colour is that of its mirror reflection in daylight. They and ε are means over polarisations. The film is free-standing and has that mean ε, and the sunlight is AM1.5G. The sphere is far smaller than the wavelength, and a value for a range is a mean over photon energy. The dip is the lowest clear local minimum from 390 to 750 nm, and its place is only rough.", "The lowest plasmon is taken as the first energy at which ε₁ rises through zero with an ε₂ under 2, or under 5 if that zero is sharp. The strongest peak of energy loss can lie far higher. Over 8 eV ε₁ often grazes zero, so the plasmon can be many eV wide, and another zero could have counted. Its energy hasn't been tested against measurement."], "structure": {"cell": {"a": 3.302, "c": 14.016}, "sites": [["Zr", "2a", 0, 0, 0], ["Zr", "4e", 0, 0, 0.3332], ["C", "4e", 0, 0, 0.1651], ["N", "2b", 0, 0, 0.5]], "relaxed_in": "r²SCAN", "starting_structure": "a calculated one from the Alexandria database"}, "values": {"unscreened_plasma_energy_of_free_electrons_eV": 5.35, "least_unscreened_plasma_energy_over_polarisations_eV": 5.28, "polarisation_of_plasmon_and_onset": "none, as they are those of the mean ε", "lowest_plasmon_eV": 15.81, "interband_onset_eV": null, "reflectance_percent": {"450 nm": 35, "550 nm": 31, "633 nm": 30, "650 nm": 30}, "permittivity_at_633_nm": {"ε1": 4.3, "ε2": 7.0}, "dip_in_reflectance": {"wavelength_nm": 680, "reflectance_percent": 29}, "interband_ε2": {"0.5 eV": 9.4, "0.75 eV": 7.8, "1 eV": 6.4, "1.25 eV": 5.8, "1.5 eV": 5.7, "2 eV": 6.7, "3 eV": 8.9, "5 eV": 11}, "colour_CIELAB": {"L*": 63, "a*": 0, "b*": -5, "C*": 5}, "sunlight_absorbed_by_an_opaque_piece_percent": 53, "daylight_through_a_10_nm_film_percent": 48, "width_of_hyperbolic_range_eV": 0.0, "absorption_of_a_small_sphere_in_water_um2_per_um3": {"400 to 700 nm": 14, "700 to 1350 nm": 14}, "mean_interband_ε2_from_800_to_2500_nm": 6.7}, "ground_state": {"method": "r²SCAN", "program": "dft", "energy_above_hull_meV_per_atom": 13, "magnetic_order": "none"}, "notes_on_the_results": {"notes": ["The free electrons' plasma energy is 5.35 eV (5.4 across c and 5.3 along c). The mean ε₁ first rises through zero at 1.57 eV, but with an ε₂ of 6.4 that is too damped to count as a plasmon. The lowest zero that is sharp, or has little loss, is the plasmon at 15.81 eV.", "Up to 8 eV, the mean ε₂ of the transitions between bands has a local peak of 11 at 5.0 eV. It is already over 1 at 0.3 eV, the lowest energy that is looked at, so no onset is given. A clear window, in which it stays under 1 just above the plasmon, is looked for only where the plasmon lies under 5 eV.", "At 633 nm, depending on the polarisation, it reflects 31% across c and 27% along c, a contrast of 4 points.", "Between 0.5 and 5 eV, a small sphere of it in water absorbs with its most prominent peak at 1.43 eV, where its cross-section for each volume is 23 μm² per μm³ and ε is −2.4 + 5.5i. By 5 eV that cross-section has risen further, to 32. The sphere's plasmon needs ε₁ near −3.5 and a small ε₂.", "From 7.85 eV to 7.98 eV, ε₁ is negative for one polarisation and positive for another. But to count as hyperbolic it has to be larger in size than ε₂ in both, and no such range is 0.05 eV wide. Within that stretch it comes nearest at 7.90 eV, where ε is 0.47 + 8.2i across c and −0.45 + 8.0i along c.", "The remaining notes are on the crystal's structure and ground state.", "The crystal lies 13 meV per atom above another structure of this formula, one from OQMD in space group C2/c."]}, "run_times": {"this_property": ["r²SCAN single point with independent-particle optics (6 atoms, 800 k-points, 40 empty bands): 11 min on 4 vCPUs (AMD EPYC)."]}}